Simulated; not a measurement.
{"formula": "Pr2Ti2O7", "space_group": "P2_1", "property": "effective masses", "method": {"name": "r²SCAN without spin–orbit coupling or phonons, as the bare bands' conductivity masses, averaged over each edge's carriers at 300 K", "program": "Our DFT code and BoltzTraP2 26.3.1"}, "notes": ["A carrier's mass is the harmonic mean over directions.", "The distance to the next band is the least at one k-point, among the states within 0.1 eV of the edge.", "Real 4f levels, which are left out, can lie within the gap, and then take the place of a band edge.", "Values are capped at 50 mₑ. A heavier mass is only rough, and the interpolation's noise can make it far too light.", "The remaining notes are on the crystal's structure and ground state.", "Pr is calculated as trivalent, with its 4f electrons held in the core, so their moment and levels are left out. Its PAW file is pslibrary's, regenerated with an added f projector that was set by agreement with VASP.", "Pr's filled 4f level can really lie above the anions' bands, and narrow the gap greatly.", "The gap in r²SCAN is usually too narrow, unless a real 4f level lies inside it."], "caution": "Some of these results are doubtful; see the notes after them.", "values": {"electron_mass_mₑ": 2.3, "electron_masses_by_direction_mₑ": {"along a": 1.2, "along b": 2.2, "normal to the ab plane": "over 50"}, "electron_density_of_states_mass_mₑ": 2.7, "effective_density_of_conduction_states_at_300_K_per_cm3": 1.1e+20, "conduction_bottom_at": "Γ", "distance_to_the_next_conduction_band_eV": 0.11, "hole_mass_mₑ": 3.7, "hole_masses_by_direction_mₑ": {"at 11° from the normal to the ab plane": 2.7, "at 11° from a": 3.4, "along b": 6.5}, "hole_density_of_states_mass_mₑ": 4.0, "effective_density_of_valence_states_at_300_K_per_cm3": 2e+20, "valence_top_at": "Γ", "distance_to_the_next_valence_band_eV": 0.01}, "structure": {"cell": {"a": 7.717, "b": 5.527, "c": 13.125, "beta": 98.52}, "sites": [["Pr", "2a", 0.1461, 0, 0.0742], ["Pr", "2a", 0.2285, 0.5979, 0.408], ["Pr", "2a", 0.2806, 0.1073, 0.6185], ["Pr", "2a", 0.3503, 0.565, 0.8824], ["Ti", "2a", 0.0316, 0.5932, 0.6194], ["Ti", "2a", 0.0737, 0.0652, 0.8207], ["Ti", "2a", 0.4154, 0.5583, 0.1743], ["Ti", "2a", 0.4722, 0.0951, 0.3783], ["O", "2a", 0.0248, 0.9064, 0.6844], ["O", "2a", 0.0396, 0.3387, 0.5181], ["O", "2a", 0.0796, 0.8008, 0.906], ["O", "2a", 0.1125, 0.3954, 0.7264], ["O", "2a", 0.1286, 0.2824, 0.9282], ["O", "2a", 0.1741, 0.6538, 0.1958], ["O", "2a", 0.2231, 0.0474, 0.392], ["O", "2a", 0.273, 0.6786, 0.5928], ["O", "2a", 0.3272, 0.0083, 0.8065], ["O", "2a", 0.3754, 0.2801, 0.1099], ["O", "2a", 0.4089, 0.7673, 0.0597], ["O", "2a", 0.4343, 0.4108, 0.3174], ["O", "2a", 0.4702, 0.3388, 0.5201], ["O", "2a", 0.4993, 0.9007, 0.2705]], "relaxed_in": "r²SCAN", "starting_structure": "a calculated one from the Materials Project"}, "ground_state": {"method": "r²SCAN", "program": "our DFT code", "energy_above_hull_meV_per_atom": 0, "magnetic_order_without_4f_moments": "none"}, "notes_on_the_results": {"notes": ["Electrons, whose edge lies at Γ: 1.17 mₑ along a, 2.23 along b and 410 normal to the ab plane, with a harmonic mean of 2.30. Their density-of-states mass, with all bands and valleys, is 2.71 mₑ. At the edge's own wavevector, the next band lies 0.21 eV higher. Among the states within 0.1 eV of the edge, that vertical distance falls to about 0.11 eV.", "The remaining notes are on the crystal's structure and ground state.", "Learned potentials relaxed some other structures of this formula and put them higher, and DFT didn't calculate them, so one may still be lower."], "on_the_method": {"known_error": "We have no test on bands as narrow as its holes', whose masses depend strongly on the functional, and whose real carriers often hop as small polarons."}}, "run_times": {"this_property": ["Our DFT code, r²SCAN single point with band energies, 6 runs (44 atoms, 18 k-points): from 12 s (bands at 1 k-point) to 3.6 min (bands at 320 k-points) on 16 vCPUs (AMD EPYC), summing to 8.9 min.", "BoltzTraP2, band interpolation and Boltzmann transport (44 atoms, 14 bands, 266 irreducible k-points): 8 s on 4 vCPUs (AMD EPYC).", "Together these used 2.4 vCPU-hours."]}}